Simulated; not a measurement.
{"formula": "MgCrSi2O6", "space_group": "C2/c", "property": "altermagnetism and spin splitting", "method": {"name": "r²SCAN+U (U = 1 eV on Cr)", "program": "dft", "known_error": "Its classing of a given order agreed with a second analysis for all 137 antiferromagnets in our tests, so it is as sure as the calculated order and structure."}, "notes": ["The remaining notes are on the crystal's structure and ground state.", "In our tests on oxides, the gap in r²SCAN with a U missed measured ones by 0.5 eV on average, and was about as often too wide as too narrow.", "r²SCAN+U can choose the wrong magnetic order, or give one to a crystal that really has none."], "caution": "The crystal's structure or ground state is in some doubt; see the notes after the results.", "structure": {"cell": {"a": 9.803, "b": 8.918, "c": 5.321, "beta": 110.48}, "sites": [["Mg", "4e", 0, 0.0953, 0.25], ["Cr", "4e", 0, 0.7335, 0.25], ["Si", "8f", 0.2041, 0.4109, 0.2281], ["O", "8f", 0.1201, 0.0866, 0.6525], ["O", "8f", 0.125, 0.2513, 0.1462], ["O", "8f", 0.144, 0.5043, 0.9426]], "relaxed_in": "r²SCAN+U (U = 1 eV on Cr)", "starting_structure": "a calculated one from the Alexandria database"}, "values": {"is_altermagnet": false, "largest_spin_moment_within_a_sphere_μB": 3.16}, "ground_state": {"method": "r²SCAN+U", "program": "dft", "energy_above_hull_meV_per_atom": 43, "magnetic_order": "antiferromagnetic"}, "notes_on_the_results": {"notes": ["In the calculated order, spins are opposed in all of the Cr–Cr pairs at 4.70 Å and in all at 4.94 Å. The real crystal's pattern can be another.", "It isn't an altermagnet, since an inversion takes one spin's atoms to the other's, which makes the two spins' bands the same at every k-point. None of the orders that were searched is one.", "The remaining notes are on the crystal's structure and ground state.", "Another structure of this formula, one from the Materials Project in space group Pbca, lies 5 meV per atom below the crystal.", "The lowest calculated mixture of competing phases rests on the fitted energy of Cr, with which that metal's compounds are usually off by 0.1 eV for each of its atoms, and seldom by over 0.3. Alloys and other metal-rich compounds of Cr are left out in r²SCAN+U, and one of them might lower the mixture."]}}